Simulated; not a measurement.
{"formula": "NaBr", "space_group": "Fm-3m", "property": "the thermal expansion, the Grüneisen parameter, and the volume and bulk modulus when warm", "method": {"name": "quasi-harmonic phonons, starting from the crystal as relaxed in r²SCAN+rVV10", "program": "The DFT code; the learned potential PET-OMAD; the learned potential PET-MAD; the learned potential PET-OMat", "settings": {"functional": "PBEsol", "axes": false}, "run_in": "PBEsol", "by_quantity": ["bulk modulus: PBEsol, Reuss's bound at 300 K, on the crystal relaxed again in that", "Grüneisen parameter, linear thermal expansion: PBEsol, quasi-harmonic to first order, at 300 K, on the crystal relaxed again in that", "heat capacity: PBEsol, quasi-harmonic to first order, at constant pressure, with the electrons' part, if any, at 300 K, on the crystal relaxed again in that"], "in_general": "Phonons at a few wavevectors are calculated with the crystal pulled and pushed, after relaxing it in the chosen functional. Grüneisen's relation gives the expansion, at the volume of 0 K. Further anharmonicity and magnetic disorder are left out. For 50 simple crystals at 300 K, PBEsol and r²SCAN were typically 5–10% off measurement, and one time in ten a quarter off (Adachi, 2009; Corruccini and Gniewek, 1961; others). The DFT code gives the forces and stresses. Our own scripts take the compliance and the phonons by finite differences, and sum over the modes. Learned potentials, on structures that they relaxed, usually guide the choice of wavevectors and swelling.", "caveats": ["Learned potentials only chose its wavevectors and screened its stability.", "Here the full approximation takes each frequency as a straight line in the strain. In our test on seven cubic crystals, a fifth to a third of its rise over the first-order value came from that simplification.", "This first-order formula was chosen here over the full quasi-harmonic one because it matched measured expansions better, and this crystal may have been among those compared."]}, "caution": "Some of these results are doubtful; see the notes after them.", "values": {"mean_linear_thermal_expansion_at_300_K_by_PBEsol_in_10⁻⁶/K": 41.6, "mean_linear_thermal_expansion_from_300_to_1000_K_by_PBEsol_in_10⁻⁶/K": null, "mean_Grüneisen_parameter_at_300_K_by_PBEsol": 1.68, "thermal_pressure_coefficient_at_300_K_by_PBEsol_in_MPa/K": 2.57, "Reuss_bulk_modulus_at_300_K_by_PBEsol_in_GPa": "18.2 (and 21.5 at 0 K without vibrations)", "heat_capacity_at_constant_pressure_at_300_K_by_PBEsol_in_J/(K·mol_of_atoms)": 25.8, "volume_at_300_K_with_vibrations_by_PBEsol_in_Å³_per_atom": "27.07 (and 26.03 without them)", "mean_linear_thermal_expansion_at_300_K_in_the_full_quasi-harmonic_approximation_by_PBEsol_in_10⁻⁶/K": null, "share_of_the_positive_part_of_the_expansion_at_300_K_that_modes_with_a_negative_Grüneisen_parameter_cancel_by_PBEsol_in_%": 0}, "structure": {"cell": {"a": 5.897}, "sites": [["Na", "4a", 0, 0, 0], ["Br", "4b", 0.5, 0.5, 0.5]], "relaxed_in": "r²SCAN+rVV10", "starting_structure": "a measured one from the Crystallography Open Database"}, "notes_on_the_results": {"notes": ["Thermal expansion, quasi-harmonic to first order, in the DFT code with PBEsol, after relaxing the crystal again in that method, to 26.03 Å³ per atom. The phonons are frozen waves at 5 special wavevectors, in supercells of up to 8 atoms, with the crystal pulled and pushed by up to 0.8%. The wavevectors were chosen by the learned potentials PET-OMAD and PET-MAD, which give 42.3 and 30.7 × 10⁻⁶/K for the mean coefficient, on structures that the potentials relaxed and DFT didn't. In our tests such a set typically missed a denser one's mean coefficient by 1%, and one time in ten by 4%.", "At 300 K the mean linear coefficient is 41.6 × 10⁻⁶/K. The mean coefficient is 33.6 at 100 K, 40.2 at 200 K and 42.2 at 400 K. By 500 K its mean length has changed by over 1.7%, beyond which this first-order theory isn't trusted. At face value, and if the crystal stays solid, it gives 42.4 at 500 K, 42.6 at 700 K, 42.7 at 1000 K, 42.8 at 1300 K and an average of 42.5 from 300 to 1000 K, which isn't counted as a result. The modes and the stiffness are kept as at 0 K, so a real crystal's coefficient usually rises further when hot.", "At 300 K the coefficient is the mean Grüneisen parameter, 1.68, times the heat capacity, 1.54 J/(K cm³), over three times the bulk modulus, 20.6 GPa by Reuss's bound, all at the volume that zero-point motion gives at 0 K. The first two multiply to the thermal pressure coefficient, by which the pressure rises at fixed volume: 2.57 MPa/K. The full quasi-harmonic approximation, which lets the crystal soften as it swells, gives 57.2 × 10⁻⁶/K, which differs by over 15%, and so isn't counted as a result. In our test on alkali halides it was, in PBEsol, 30 to 60% above measurement, and in r²SCAN 10 to 25%, while the first-order value was within 10% in both. Here the full approximation takes each frequency as a straight line in the strain. In our test on seven cubic crystals, a fifth to a third of its rise over the first-order value came from that simplification.", "The lower half of the modes, at 71 cm⁻¹ on average and with 88% of their kinetic energy on Br, have a Grüneisen parameter of 1.18, and add 14.8 × 10⁻⁶/K to the mean coefficient. For the upper half (145 cm⁻¹, 88% on Na) those are 2.19 and 26.8. In our test, a finer set of wavevectors typically moved such a parameter by under 0.1, but by up to 0.4, and a frequency by up to 6%. Modes with a negative Grüneisen parameter cancel under 1% of what the rest adds.", "Zero-point motion changes the static crystal's volume by +1.07%, and warming to 300 K by a further +2.92%, which makes 27.07 Å³ per atom. That takes the bulk modulus from the static crystal's 21.5 GPa to 18.2. The heat capacity at 300 K is 24.3 J/(K·mol of atoms) at constant volume, and 25.8 at constant pressure.", "The calculated modes' frequencies follow, in cm⁻¹ at the volume of 0 K, with each one's Grüneisen parameter under an even pressure in brackets. At q = (1/4, 1/4, 1/4), which stands for 12.5% of the zone: 2 × 47 (2.23), 71 (1.41), 2 × 129 (2.50), 198 (1.14). At q = (1/2, 0, 0), which stands for 12.5% of the zone: 2 × 40 (−0.04), 87 (2.23), 2 × 136 (2.63), 165 (1.23). At q = (3/4, 1/4, 1/4), which stands for 37.5% of the zone: 62 (1.20), 78 (1.28), 88 (0.84), 132 (2.56), 136 (2.53), 162 (1.68). At q = (1/2, 1/2, 0), which stands for 25.0% of the zone: 61 (0.04), 70 (2.44), 95 (1.72), 123 (2.33), 140 (2.62), 173 (1.26). At W, which stands for 12.5% of the zone: 2 × 74 (−0.02), 82 (1.91), 140 (1.86), 2 × 143 (2.63). Here q is in the reciprocal axes of the conventional cell.", "In DFT the crystal is stable at the wavevectors that were calculated, near the volume that zero-point motion gives it, and hasn't been tested elsewhere. It is stable throughout the zone in the learned potentials PET-OMAD, PET-MAD and PET-OMat, on structures that the potentials relaxed and DFT didn't. Left out are defects, melting and other changes of phase, and any anharmonicity beyond the modes' shift with strain."], "on_the_method": {"caveats": ["The wavevectors were chosen by the learned potentials PET-OMAD and PET-MAD, which give 42.3 and 30.7 × 10⁻⁶/K for the mean coefficient, on structures that the potentials relaxed and DFT didn't. In our tests such a set typically missed a denser one's mean coefficient by 1%, and one time in ten by 4%.", "The full quasi-harmonic approximation, which lets the crystal soften as it swells and here, as a simplification, takes each frequency as a straight line in the strain, gives 57.2 × 10⁻⁶/K, which differs by over 15%, and so isn't counted as a result. In our test on alkali halides it was, in PBEsol, 30 to 60% above measurement, and in r²SCAN 10 to 25%, while the first-order value was within 10% in both.", "For the upper half (145 cm⁻¹, 88% on Na) those are 2.19 and 26.8. In our test, a finer set of wavevectors typically moved such a parameter by under 0.1, but by up to 0.4, and a frequency by up to 6%."]}}, "run_times": {"this_calculation": ["PBEsol single point, 20 runs: from 1 s (2 atoms, 6×6×6 k-mesh) to 8 s (8 atoms, 60 k-points) on 4 vCPUs (Intel Xeon), summing to 76 s.", "PBEsol relaxation (2 atoms, 6×6×6 k-mesh, 4 steps): 2 s on 4 vCPUs (Intel Xeon).", "The learned potential PET-OMAD, relaxation, and quasi-harmonic phonons in supercells (2-atom unit cell): 27 s on 4 vCPUs (AMD EPYC).", "The learned potential PET-MAD, relaxation, and quasi-harmonic phonons in supercells (2-atom unit cell): 32 s on 4 vCPUs (AMD EPYC).", "The learned potential PET-OMat, relaxation, and quasi-harmonic phonons in supercells (2-atom unit cell): 31 s on 4 vCPUs (AMD EPYC).", "Together these used 11 vCPU-minutes."]}}